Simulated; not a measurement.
{"formula": "Hf3ZrO8", "space_group": "I-42m", "property": "thermal expansion", "method": {"name": "the quasi-harmonic approximation to first order (Grüneisen's relation), by finite displacements in r²SCAN", "program": "The DFT code for the forces and stresses, with our own scripts for the phonons and their sums", "known_error": "In our test of r²SCAN on 31 insulators without moments, mostly simple and all bonded in three dimensions, which left out unsettled results, the mean coefficient near 300 K was typically 9% from the measured one, and nine in ten were within 20%."}, "notes": ["Wavevectors q are in the reciprocal axes of the conventional cell.", "The values leave out spin–orbit coupling.", "The remaining notes are on the crystal's structure and ground state.", "The gap in r²SCAN is typically 20 to 30% too narrow, by our tests."], "caution": "Some of these results are doubtful; see the notes after them.", "values": {"mean_linear_expansion_at_300_K_1e-6_per_K": null}, "structure": {"cell": {"a": 5.067, "c": 10.419}, "sites": [["Hf", "2a", 0, 0, 0], ["Hf", "4d", 0, 0.5, 0.25], ["Zr", "2b", 0, 0, 0.5], ["O", "8i", 0.2487, 0.2487, 0.0985], ["O", "8i", 0.2498, 0.2498, 0.3478]], "relaxed_in": "r²SCAN", "starting_structure": "an ordered model of a disordered alloy, made by putting other elements into a structure from the Materials Project or the Crystallography Open Database and relaxing it with the learned potential PET-OMat"}, "ground_state": {"method": "r²SCAN", "program": "dft", "energy_above_hull_meV_per_atom": 43, "magnetic_order": "none"}, "notes_on_the_results": {"notes": ["The expansion isn't settled, since its modes vary too much over the zone: a set of wavevectors and a finer one give mean linear coefficients of 12.1 and 17.9 × 10⁻⁶/K, and differ by up to 7.7 along an axis. Also, at the wavevectors that were sampled some modes change so steeply with strain that by 300 K the terms which this first-order theory leaves out are large. The mode most at fault lies at 17 cm⁻¹, with 72% of its kinetic energy on Hf, and has a Grüneisen parameter of 40.7. Taken at face value it gives a mean linear coefficient of 17.9 × 10⁻⁶/K. The numbers that follow may be far off, and aren't counted as results. The phonons are frozen waves at 3 special wavevectors, in supercells of up to 48 atoms, with the crystal pulled and pushed by up to 0.8%. As a check, a set that samples the zone more coarsely (one special wavevector, in a supercell of 24 atoms) gives a mean coefficient of 12.1 × 10⁻⁶/K and a mean Grüneisen parameter of 2.39. Along an axis the two sets' coefficients differ by up to 7.7 × 10⁻⁶/K. Both sets were chosen by the learned potentials PET-OMAD and PET-MAD, which give 11.4 and 10.6 × 10⁻⁶/K for the mean coefficient, on structures that the potentials relaxed and DFT didn't.", "At 300 K the mean linear coefficient is 17.9 × 10⁻⁶/K: 14.2 across c and 25.2 along c. The mean coefficient is 16.5 at 200 K, 18.5 at 400 K, 18.9 at 500 K and 19.2 at 700 K. By 1000 K its length along an axis has changed by over 1.7%, beyond which this first-order theory isn't trusted. At face value, and if the crystal stays solid, it gives 19.4 at 1000 K, 19.5 at 1300 K and an average of 19.0 from 300 to 1000 K, which isn't counted as a result. The modes and the stiffness are kept as at 0 K, so above 300 K a real crystal's coefficient usually rises further than these do. At 100 K these wavevectors give 13.6, which may be far off, since they stand poorly for the lowest modes.", "At 300 K the coefficient is the mean Grüneisen parameter, 3.52, times the heat capacity, 2.81 J/(K cm³), over three times the bulk modulus, 184.6 GPa by Reuss's bound, all at the volume that zero-point motion gives at 0 K. The first two multiply to the thermal pressure coefficient, by which the pressure rises at fixed volume: 9.90 MPa/K. The full quasi-harmonic approximation, which lets the crystal soften as it swells, runs away by 300 K. Here the full approximation takes each frequency as a straight line in the strain. In our test on seven cubic crystals, a fifth to a third of its rise over the first-order value came from that simplification.", "The lowest third of the modes, at 121 cm⁻¹ on average and with 64% of their kinetic energy on Hf, have a Grüneisen parameter of 6.45, and add 13.9 × 10⁻⁶/K to the mean coefficient. For the middle third (334 cm⁻¹, 79% on O) those are 1.64 and 2.9, and for the highest (611 cm⁻¹, 97% on O) 0.93 and 1.1. In the coarser set of wavevectors the parameters differ from these by up to 2.65, and the frequencies by up to 9%. Modes with a negative Grüneisen parameter cancel under 1% of what the rest adds. In the coarser set that share is 0%.", "If the cell were held, the thermal pressure would grow by 10.42 across c and 9.40 along c, in MPa/K. The compliances that turn that into strain, at the volume of 0 K, are S₁₁ + S₁₂ = 1.69, S₁₃ = −0.37 and S₃₃ = 3.50 per TPa.", "Zero-point motion changes the static crystal's volume by +0.70%, and warming to 300 K by a further +1.26%, which makes 11.36 Å³ per atom. That takes the bulk modulus from the static crystal's 190.8 GPa to 172.3. The heat capacity at 300 K is 19.0 J/(K·mol of atoms) at constant volume, and 20.1 at constant pressure.", "The calculated modes' frequencies follow, in cm⁻¹ at the volume of 0 K, with each one's Grüneisen parameter under an even pressure in brackets. At q = (0, 0, 1/2), which stands for 25.0% of the zone: 2 × 16 (43), 53 (24), 2 × 55 (27), 73 (12), 97 (4.59), 2 × 109 (1.88), 148 (−1.08), 2 × 162 (0.78), 165 (−0.88), 2 × 211 (2.42), 226 (2.69), 277 (0.87), 289 (0.64), 383 (−0.27), 2 × 410 (0.99), 2 × 420 (1.39), 2 × 471 (1.13), 2 × 530 (1.39), 572 (0.95), 604 (0.93), 610 (0.88), 627 (1.09), 650 (1.30), 2 × 663 (0.89), 718 (0.54), 720 (0.54). At q = (1/2, 0, 0), which stands for 50.0% of the zone: 57 (10), 58 (9.39), 70 (6.71), 76 (5.03), 122 (1.35), 147 (1.13), 153 (1.61), 156 (3.85), 160 (2.30), 173 (2.52), 192 (1.51), 203 (1.73), 214 (1.12), 217 (1.84), 221 (2.12), 236 (1.77), 298 (2.15), 326 (0.03), 357 (2.34), 361 (2.34), 371 (2.14), 406 (1.42), 465 (1.23), 466 (1.09), 487 (1.11), 489 (1.06), 533 (0.77), 570 (1.58), 578 (1.14), 596 (0.98), 600 (0.94), 628 (0.87), 705 (0.51), 707 (0.48), 711 (0.60), 727 (0.38). At q = (1/2, 1/2, 1/2), which stands for 25.0% of the zone: 80 (3.53), 80 (3.60), 2 × 91 (3.15), 116 (1.84), 2 × 122 (1.98), 144 (1.35), 191 (1.59), 217 (1.86), 2 × 222 (1.84), 307 (2.01), 2 × 308 (2.00), 309 (2.08), 320 (2.45), 322 (2.33), 2 × 329 (2.21), 407 (1.57), 409 (1.59), 2 × 410 (1.48), 551 (1.25), 2 × 552 (1.25), 553 (1.24), 2 × 576 (0.88), 581 (0.84), 581 (0.85), 690 (0.42), 695 (0.38), 2 × 697 (0.40).", "In DFT the crystal has no imaginary mode at the wavevectors that were calculated for these numbers, near the volume that zero-point motion gives it. It is stable throughout the zone in the learned potentials PET-OMAD, PET-MAD and PET-OMat, on structures that the potentials relaxed and DFT didn't. Left out are defects, melting and other changes of phase, and any anharmonicity beyond the modes' shift with strain.", "A separate calculation of its harmonic spectrum, by frozen waves, found no imaginary mode at its own wavevectors."]}, "run_times": {"this_property": ["The learned potential PET-OMAD, relaxation, and quasi-harmonic phonons in supercells (12-atom unit cell): 54 s on 4 vCPUs (Intel Xeon).", "The learned potential PET-MAD, relaxation, and quasi-harmonic phonons in supercells (12-atom unit cell): 85 s on 4 vCPUs (Intel Xeon).", "The learned potential PET-OMat, relaxation, and quasi-harmonic phonons in supercells (12-atom unit cell): 70 s on 4 vCPUs (AMD EPYC).", "r²SCAN single point, 90 runs: from 12 s (12 atoms, 200 k-points) to 70 s (24 atoms, 40 k-points) on 4 vCPUs, summing to 67 min.", "r²SCAN single point, 88 runs (48 atoms): from 21 s (20 k-points) to 47 s (24 k-points) on 16 vCPUs (AMD EPYC), summing to 47 min.", "Together these used 17 vCPU-hours."]}}